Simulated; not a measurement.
{"formula": "ZrAl2Ge", "space_group": "I4/mmm", "property": "optical response and colour of a metal", "method": {"name": "r²SCAN", "program": "dft", "known_error": "In our tests on 21 metals, its reflectance near 633 nm missed the measured one by 4 percentage points in the median, but by 19 to 28 in copper, TiN and AuAl₂, and in an earlier test by 38 in VN."}, "notes": ["The spectrum is that of independent particles, without local fields or spin–orbit coupling. The free electrons' damping isn't calculated, but taken as 0.1 eV. The transitions between bands are smeared by 0.1 eV, and their lifetimes, which would smooth peaks and dips, are left out.", "A reflectance is a flat surface's at normal incidence, and the colour is that of its mirror reflection in daylight. They and ε are means over polarisations. The film is free-standing and has that mean ε, and the sunlight is AM1.5G. The sphere is far smaller than the wavelength, and a value for a range is a mean over photon energy. The dip is the lowest clear local minimum from 390 to 750 nm, and its place is only rough.", "The lowest plasmon is taken as the first energy at which ε₁ rises through zero with an ε₂ under 2, or under 5 if that zero is sharp. The strongest peak of energy loss can lie far higher. Over 8 eV ε₁ often grazes zero, so the plasmon can be many eV wide, and another zero could have counted. Its energy hasn't been tested against measurement."], "structure": {"cell": {"a": 3.885, "c": 9.165}, "sites": [["Zr", "2a", 0, 0, 0], ["Al", "4d", 0, 0.5, 0.25], ["Ge", "2b", 0, 0, 0.5]], "relaxed_in": "r²SCAN", "starting_structure": "a calculated one from the Alexandria database"}, "values": {"unscreened_plasma_energy_of_free_electrons_eV": 4.57, "least_unscreened_plasma_energy_over_polarisations_eV": 4.2, "polarisation_of_plasmon_and_onset": "along c", "lowest_plasmon_eV": 17.03, "interband_onset_eV": null, "reflectance_percent": {"450 nm": 59, "550 nm": 58, "633 nm": 58, "650 nm": 57}, "permittivity_at_633_nm": {"ε1": 13, "ε2": 33}, "dip_in_reflectance": {"wavelength_nm": 730, "reflectance_percent": 55}, "interband_ε2": {"0.5 eV": 8.5, "0.75 eV": 7.6, "1 eV": 43, "1.25 eV": 33, "1.5 eV": 28, "2 eV": 33, "3 eV": 28, "5 eV": 11}, "colour_CIELAB": {"L*": 81, "a*": 0, "b*": -1, "C*": 1}, "sunlight_absorbed_by_an_opaque_piece_percent": 42, "daylight_through_a_10_nm_film_percent": 13, "width_of_hyperbolic_range_eV": 0.0, "absorption_of_a_small_sphere_in_water_um2_per_um3": {"400 to 700 nm": 8.0, "700 to 1350 nm": 3.4}, "mean_interband_ε2_from_800_to_2500_nm": 24}, "ground_state": {"method": "r²SCAN", "program": "dft", "energy_above_hull_meV_per_atom": 36, "magnetic_order": "none"}, "notes_on_the_results": {"notes": ["The free electrons' plasma energy is 4.57 eV (4.2 across c and 5.2 along c). The plasmon is given for light polarised along c, where the crystal conducts best. That polarisation's ε₁ first rises through zero at 0.74 eV, but with an ε₂ of 13 that is too damped to count as a plasmon. The lowest zero that is sharp, or has little loss, is the plasmon at 17.03 eV.", "Up to 8 eV, the mean ε₂ of the transitions between bands has local peaks of 42 at 1.1 eV and 32 at 2.1 eV. For light polarised along c, the ε₂ of the transitions between bands is already over 1 at 0.3 eV, the lowest energy that is looked at, so no onset is given. A clear window, in which it stays under 1 just above the plasmon, is looked for only where the plasmon lies under 5 eV.", "Between 0.5 and 5 eV, a small sphere of it in water absorbs with its most prominent peak at 0.71 eV, where its cross-section for each volume is 4.3 μm² per μm³ and ε is −7.8 + 14i for the polarisation that absorbs most. By 5 eV that cross-section has risen further, to 46. The sphere's plasmon needs ε₁ near −3.5 and a small ε₂.", "From 2.75 eV to 2.89 eV, ε₁ is negative for one polarisation and positive for another, and that is the widest of several such stretches. But to count as hyperbolic it has to be larger in size than ε₂ in both, and no such range is 0.05 eV wide. Within that stretch it comes nearest at 2.82 eV, where ε is 1.5 + 29i across c and −1.9 + 32i along c."]}, "run_times": {"this_property": ["r²SCAN single point with independent-particle optics (4 atoms, 864 k-points, 44 bands, k·p interpolation between the k-points): 35 s on 4 vCPUs (AMD EPYC)."]}}